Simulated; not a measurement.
{"material": "amorphous Ta₄₈Hf₂₆La₁₅Nb₁₁ oxide", "nominal_atomic_percent": {"Hf": 8.07, "La": 4.66, "Nb": 3.42, "O": 68.94, "Ta": 14.91}, "how_its_cells_were_made": "The learned potential PET-MAD-S 1.6 cooled 6 melts of about 100 atoms (starting temperature 4400 to 4500 K) at 97 to 99 K/ps, with its pressure corrected to DFT's, to 45% of their starting temperature, and then to 300 K in a few ps. VASP, in r²SCAN+rVV10 without spin, then relaxed each glass's atoms and volume at 0 K. Springs kept the hot anions from pairing. So fast a quench leaves more disorder than a real glass has, and the composition may really crystallise or unmix.", "cell": "Number 2 of 6. One cell's values scatter about the glass's.", "atoms_in_the_cell": {"Hf": 8, "La": 4, "Nb": 3, "O": 67, "Ta": 15}, "structure": {"method": "A learned potential's quench, last relaxed in r²SCAN+rVV10 by our DFT code.", "cubic_cell_side_angstrom": 10.937, "positions_angstrom": {"Hf": [[0.89, 2.0, 5.77], [8.48, 0.34, 0.54], [3.0, 8.12, 7.61], [3.37, 0.08, 1.72], [3.25, 7.32, 2.95], [6.05, 8.91, 2.24], [0.43, 1.98, 2.21], [8.56, 7.6, 6.61]], "La": [[4.84, 2.57, 7.09], [9.82, 4.12, 10.8], [9.47, 7.63, 1.79], [4.74, 3.21, 3.14]], "Nb": [[5.44, 2.53, 10.64], [2.34, 4.25, 9.19], [8.02, 5.14, 4.18]], "O": [[2.2, 6.31, 8.89], [2.3, 2.97, 2.22], [5.85, 3.92, 0.94], [5.61, 5.08, 7.22], [0.8, 0.01, 5.5], [4.96, 7.9, 7.01], [8.4, 3.32, 3.74], [1.8, 5.58, 3.79], [0.49, 0.24, 8.93], [2.87, 10.66, 10.67], [6.16, 10.05, 8.78], [7.14, 6.55, 5.49], [1.04, 8.68, 9.7], [4.36, 1.29, 9.3], [6.51, 5.32, 3.04], [7.71, 8.15, 3.42], [8.24, 5.4, 0.92], [6.26, 2.64, 5.12], [2.31, 1.58, 7.3], [6.96, 1.46, 10.91], [4.36, 4.8, 5.0], [1.88, 7.12, 1.35], [8.63, 4.45, 8.71], [3.02, 9.3, 5.66], [4.42, 1.72, 1.14], [4.8, 7.43, 4.23], [7.6, 10.39, 2.07], [9.84, 8.72, 5.29], [0.01, 4.09, 1.93], [3.86, 9.3, 2.75], [8.47, 0.7, 4.57], [2.63, 2.95, 5.02], [8.77, 0.15, 9.35], [7.44, 1.3, 7.1], [9.96, 6.21, 6.86], [8.29, 4.28, 6.05], [1.6, 4.97, 0.03], [2.87, 4.16, 7.39], [3.68, 5.22, 2.22], [0.62, 4.24, 6.0], [1.56, 8.21, 3.81], [9.9, 2.42, 6.58], [7.26, 7.74, 0.96], [6.28, 3.29, 9.01], [3.94, 8.12, 9.6], [1.47, 0.35, 1.97], [3.94, 3.89, 9.91], [6.09, 9.95, 4.08], [9.45, 6.03, 3.66], [5.19, 9.99, 0.64], [5.94, 5.87, 10.16], [9.93, 9.7, 3.0], [7.56, 6.88, 8.17], [3.88, 0.83, 3.66], [7.62, 9.51, 6.21], [0.01, 2.07, 4.04], [4.98, 7.23, 1.64], [3.04, 6.51, 6.22], [1.05, 8.36, 6.99], [9.75, 9.6, 0.19], [1.8, 2.45, 9.91], [10.5, 6.6, 10.66], [0.25, 4.17, 8.7], [9.78, 1.75, 0.93], [3.19, 10.1, 8.25], [9.23, 9.05, 8.05], [4.91, 0.39, 6.27]], "Ta": [[10.4, 9.72, 9.37], [6.41, 5.95, 1.09], [4.41, 10.38, 4.83], [8.1, 2.32, 5.39], [1.34, 6.98, 10.48], [4.49, 9.85, 9.79], [2.34, 0.87, 9.01], [10.0, 4.38, 7.23], [6.81, 5.21, 8.66], [2.42, 4.8, 5.5], [5.17, 6.5, 5.82], [7.65, 10.55, 7.82], [0.87, 9.1, 5.29], [8.46, 9.77, 4.08], [1.85, 4.75, 1.98]]}}, "density": {"method": "The volume that VASP's r²SCAN+rVV10 gave after the learned potential's quench.", "known_error": "It was 4% from the measured density (root mean square) in 45 oxide glasses and dense films.", "g_per_cm3": 7.68}, "thermal_conductivity": {"method": "Calculated by the harmonic theory of Allen and Feldman, in r²SCAN+rVV10 without spin, by our plane-wave PAW DFT code. That relaxed the cell's atoms again at its volume, to 0.003 eV/Å, and found its force constants by perturbation theory, at 500 eV and Γ. They were interpolated to 4×4×4 wavevectors, with the long-ranged forces of the Born charges. A mode's diffusivity sums its couplings to the others by the heat flux, and we gave that sum's delta function a Gaussian's standard deviation of 1.1 meV, which is four spacings of the lower half of the modes. The modes have Bose–Einstein statistics, and the structure is frozen at every temperature. Anharmonicity, the long free paths of sound waves, any electrons' heat and a film's interfaces are left out.", "known_error": "It usually reads low, and it failed its check on films. For about 55 bulk oxide glasses at room temperature, it gave a median 0.8 of the measured value, and 0.65 to 1.1 for eight in ten. About a quarter of those were measured as diffusivities, which we multiplied by our own heat capacities. For 19 oxide and nitride films the median was 0.8 too, but that range was 0.5 to 1.6, and it predicted the changes between one laboratory's films no better than assuming none. In–Zn and In–Ga–Zn oxides read 0.45 to 0.75, and no oxide of Hf or Zr could be checked. Other temperatures are nearly unchecked, and the cold values can be much lower still, as Si₃N₄'s was at 100 K.", "at_300_k_w_per_m_k": 0.72, "along_x_y_and_z_at_300_k_w_per_m_k": [0.712, 0.726, 0.722], "by_temperature_w_per_m_k": {"100 K": 0.371, "150 K": 0.502, "200 K": 0.598, "250 K": 0.668, "300 K": 0.72, "400 K": 0.788, "500 K": 0.827, "600 K": 0.851}}, "dielectric_response": {"method": "Perturbation theory in r²SCAN+rVV10 by our DFT code, on a shifted 2×2×2 mesh, with the ions' part from the harmonic modes at Γ. One soft mode can dominate that part in a cell.", "known_error": "These weren't themselves checked against measurements. In 356 oxide cells both constants were a median 2% above those of a method in VASP, whose static constant erred by about 25% against measured oxides. That one was 1.6 to 1.8 times too high for five of nine films with much La or Zr, and only 0.4 to 0.6 of the four highest measured constants, those of Nb₂O₅, SrTa₂O₆, LaLuO₃ and a bismuth borate.", "electronic_dielectric_constant": 4.36, "static_dielectric_constant": 20.4, "mean_born_charges_e": {"Hf": 5.3, "La": 4.35, "Nb": 5.98, "O": -2.49, "Ta": 5.93}}, "run_times": ["r²SCAN+rVV10 relaxation, perturbation theory with a field and Allen–Feldman sums in our DFT code (97 atoms): 747 s on 16 vCPUs (AMD EPYC)."]}